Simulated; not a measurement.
{"material": "amorphous Si₅₆Al₄₄ oxynitride with 9% N", "family": "silicate glasses and oxynitrides", "design": {"base": "Al", "second": "Si", "second_percent": 56, "third": null, "third_percent": 0, "fourth": null, "fourth_percent": 0, "nitrogen": 9}, "nominal_atomic_percent": {"Al": 16.28, "N": 5.67, "O": 57.34, "Si": 20.72}, "method": "One cell of this glass, which learned potentials quenched from the melt and DFT then relaxed. One cell's values scatter about the glass's. Springs kept the hot anions from pairing. So fast a quench leaves more disorder than a real glass has, and the composition may really crystallise or unmix. VASP then calculated the cells in r²SCAN+rVV10 at one k-point, without spin. A cell counts as relaxed if no force is over 0.15 eV/Å. A learned potential proposes how the ions follow a strain or a field, and directions in which it slides are pinned. That can leave one cell's modulus a fifth too high. The moduli are Voigt's averages, an upper bound. Neighbours are counted within 1.32 times the cation's usual distance to its three nearest anions, and their means are over the cations. The mean bond length averages each kind of bond's median. The formation energy is from the elements' crystals and molecules, whose runs had their own cutoff and k-meshes, with no correction. The electrons' responses are plain r²SCAN's. The spectrum is of independent electrons on a finer mesh, with the empty bands raised by HSE06's shift. Tauc's line is fitted where α is 30,000 to 200,000 per cm, and no gap is given where it ends well below the cells' lowest transitions. The index is at 633 nm, from ε∞ in a finite field, with that spectrum's dispersion.", "check_against_measurements": {"summary": "Against measurements on dense films and bulk glasses of oxides and oxynitrides, this method's mean error, and its root-mean-square error in a change, were: density 1% low and 5% (45 cases); Young's modulus 18% low and 21% (29 cases); index 1% high and 3% (34 cases); dielectric constant κ 3% low and 37% (76 cases); Tauc gap 13% low and 23% (31 cases, and 1 with no value). Over amorphous materials of all sorts, they were 1% high and 2% for 50 bond lengths, and 1% high and 13% for 53 coordination numbers. No formation energy or thermal conductivity was compared.", "properties": {"density": {"bar": "met", "least_change_taken_as_resolved": "12%"}, "Young's modulus": {"bar": "missed, with an error in a change of 21% (23% among films), against a bar of 11% and 64% for predicting no change", "least_change_taken_as_resolved": "26%"}, "refractive index": {"bar": "missed, with an error in a change of 4.1% among films, against a bar of 3.5% and 19% for predicting no change", "least_change_taken_as_resolved": "7%"}, "dielectric constant κ": {"bar": "missed, with an error in a change of 37% (45% among films), against a bar of 15% and 90% for predicting no change", "least_change_taken_as_resolved": "57%"}, "Tauc gap": {"bar": "missed, with an error in a change of 23%, against a bar of 9% and 39% for predicting no change", "least_change_taken_as_resolved": "26%"}, "mean bond length": {"bar": "missed, with an error in a change of 2.7% among films, against a bar of 2% and 22% for predicting no change", "least_change_taken_as_resolved": "4%"}, "mean coordination number": {"bar": "missed, with an error in a change of 13% (15% among films), against a bar of 10% and 69% for predicting no change", "least_change_taken_as_resolved": "17%"}}}, "atoms_in_the_cell": {"Al": 17, "N": 5, "O": 58, "Si": 20}, "density_g_per_cm3": 2.721, "youngs_modulus_gpa": 109.075, "mean_coordination": 4.189, "mean_bond_length_angstrom": 1.731, "formation_energy_ev_per_atom": -2.865, "static_dielectric_constant": 6.183, "refractive_index": 1.607, "tauc_gap_ev": 6.204, "bulk_modulus_gpa": 77.205, "shear_modulus_gpa": 43.128, "electronic_dielectric_constant": 2.547, "hse06_gap_between_levels_at_gamma_ev": 5.156, "failures": [], "structure_from_the_learned_potential": {"cubic_cell_side_angstrom": 10.724, "positions_angstrom": {"Al": [[4.812, 9.001, 9.882], [2.103, 9.688, 0.032], [6.947, 4.744, 9.157], [5.148, 2.995, 2.203], [9.759, 1.087, 7.37], [8.867, 6.566, 2.61], [0.808, 1.765, 0.514], [0.82, 1.882, 3.209], [3.603, 8.325, 2.65], [6.354, 6.748, 4.103], [2.167, 6.858, 9.481], [5.077, 3.661, 7.434], [8.274, 8.323, 5.391], [0.163, 4.583, 2.243], [6.852, 0.689, 5.595], [7.453, 9.737, 8.103], [2.947, 5.391, 1.999]], "N": [[3.985, 4.54, 6.278], [1.962, 6.118, 7.818], [0.277, 9.556, 10.504], [3.322, 9.656, 1.461], [5.046, 0.364, 4.634]], "O": [[7.48, 6.271, 8.605], [4.188, 6.79, 1.87], [9.681, 9.142, 4.767], [8.83, 2.346, 1.513], [2.16, 8.109, 3.554], [9.941, 6.36, 7.74], [3.291, 10.701, 7.646], [2.673, 1.2, 3.07], [8.6, 0.372, 3.305], [8.909, 10.676, 8.643], [2.673, 1.468, 5.59], [8.38, 8.424, 7.232], [3.153, 7.016, 5.595], [1.335, 5.665, 1.649], [5.12, 4.158, 9.185], [0.697, 0.609, 7.232], [6.845, 4.035, 7.454], [2.343, 0.893, 0.318], [9.617, 7.67, 1.487], [6.692, 3.641, 1.995], [4.682, 2.06, 7.696], [4.471, 2.882, 3.983], [5.813, 5.759, 0.06], [5.745, 8.36, 0.451], [4.747, 8.939, 6.307], [9.071, 2.666, 7.355], [0.428, 4.808, 6.017], [6.071, 8.574, 8.471], [0.622, 6.995, 10.193], [8.681, 10.67, 0.546], [2.064, 9.573, 5.698], [6.333, 0.194, 7.33], [3.171, 5.706, 10.305], [8.757, 0.499, 5.937], [1.033, 3.04, 1.647], [4.099, 4.092, 1.191], [6.982, 9.603, 5.101], [5.106, 8.323, 3.743], [0.232, 0.814, 4.473], [6.941, 2.405, 5.567], [7.818, 3.829, 10.296], [6.875, 6.7, 2.259], [4.533, 6.679, 7.802], [4.997, 10.7, 9.544], [0.028, 3.398, 3.805], [8.661, 4.347, 5.364], [8.109, 7.088, 4.179], [0.046, 0.803, 1.892], [0.625, 7.391, 5.804], [8.994, 8.059, 9.684], [6.473, 7.144, 5.959], [4.756, 1.42, 1.615], [10.191, 5.733, 3.634], [5.507, 5.251, 4.109], [10.516, 1.431, 9.886], [9.097, 4.882, 1.663], [2.949, 4.866, 3.664], [3.054, 8.494, 9.728]], "Si": [[4.771, 0.541, 8.053], [9.609, 10.707, 4.584], [10.154, 4.577, 4.776], [5.523, 7.75, 7.113], [0.568, 6.173, 6.884], [5.34, 9.465, 4.89], [3.759, 1.4, 4.405], [9.115, 0.813, 1.846], [8.729, 7.195, 8.346], [4.474, 4.858, 10.489], [2.099, 0.227, 6.547], [8.047, 3.711, 1.148], [5.735, 6.955, 1.171], [10.26, 7.996, 0.058], [3.338, 6.014, 6.859], [3.398, 0.588, 1.603], [4.188, 4.502, 4.594], [1.946, 8.052, 5.134], [9.816, 10.693, 10.069], [7.946, 3.332, 6.42]]}}, "structure_relaxed_by_dft": {"cubic_cell_side_angstrom": 10.72, "positions_angstrom": {"Al": [[4.819, 8.993, 9.877], [2.105, 9.675, 0.037], [6.928, 4.747, 9.153], [5.147, 2.993, 2.212], [9.75, 1.09, 7.373], [8.858, 6.567, 2.607], [0.821, 1.78, 0.503], [0.821, 1.889, 3.2], [3.601, 8.31, 2.655], [6.358, 6.74, 4.111], [2.171, 6.858, 9.48], [5.076, 3.656, 7.427], [8.284, 8.328, 5.383], [0.168, 4.594, 2.238], [6.849, 0.684, 5.596], [7.456, 9.731, 8.106], [2.946, 5.389, 1.993]], "N": [[3.969, 4.528, 6.277], [1.956, 6.103, 7.826], [0.28, 9.553, 10.49], [3.323, 9.646, 1.472], [5.046, 0.358, 4.627]], "O": [[7.456, 6.275, 8.603], [4.191, 6.779, 1.867], [9.691, 9.146, 4.757], [8.825, 2.349, 1.514], [2.156, 8.107, 3.56], [9.918, 6.337, 7.736], [3.286, 10.697, 7.655], [2.672, 1.206, 3.066], [8.599, 0.378, 3.303], [8.91, 10.67, 8.634], [2.674, 1.468, 5.593], [8.373, 8.419, 7.222], [3.139, 7.011, 5.603], [1.336, 5.686, 1.649], [5.112, 4.149, 9.177], [0.69, 0.608, 7.235], [6.84, 4.043, 7.449], [2.344, 0.884, 0.316], [9.602, 7.668, 1.477], [6.688, 3.645, 2.0], [4.691, 2.054, 7.681], [4.47, 2.878, 3.984], [5.812, 5.747, 0.055], [5.754, 8.351, 0.449], [4.748, 8.933, 6.308], [9.067, 2.671, 7.347], [0.437, 4.806, 6.007], [6.072, 8.57, 8.47], [0.621, 6.991, 10.176], [8.678, 10.668, 0.54], [2.061, 9.57, 5.704], [6.336, 0.187, 7.33], [3.17, 5.702, 10.305], [8.753, 0.497, 5.941], [1.036, 3.055, 1.64], [4.098, 4.088, 1.198], [6.985, 9.598, 5.098], [5.106, 8.301, 3.743], [0.234, 0.831, 4.47], [6.937, 2.402, 5.557], [7.808, 3.834, 10.289], [6.879, 6.68, 2.261], [4.532, 6.667, 7.802], [4.996, 10.694, 9.548], [0.031, 3.402, 3.797], [8.654, 4.356, 5.359], [8.112, 7.091, 4.179], [0.054, 0.813, 1.883], [0.612, 7.395, 5.823], [8.991, 8.061, 9.668], [6.468, 7.138, 5.954], [4.758, 1.422, 1.612], [10.184, 5.738, 3.629], [5.507, 5.244, 4.112], [10.513, 1.441, 9.878], [9.094, 4.882, 1.663], [2.946, 4.862, 3.657], [3.06, 8.482, 9.732]], "Si": [[4.773, 0.537, 8.054], [9.609, 10.713, 4.584], [10.151, 4.58, 4.771], [5.521, 7.74, 7.115], [0.562, 6.164, 6.894], [5.342, 9.454, 4.887], [3.758, 1.395, 4.404], [9.116, 0.815, 1.841], [8.714, 7.188, 8.336], [4.467, 4.847, 10.483], [2.095, 0.23, 6.554], [8.043, 3.713, 1.148], [5.739, 6.947, 1.172], [10.258, 7.995, 0.052], [3.329, 6.003, 6.862], [3.403, 0.582, 1.601], [4.183, 4.499, 4.597], [1.933, 8.051, 5.141], [9.818, 10.694, 10.059], [7.938, 3.337, 6.414]]}}, "run_times": ["melt and quench on the learned potential PET-MAD-S 1.6 (with VASP's single points, to correct its pressure), 6 runs (100 atoms): 3,446 to 6,799 s each on 4 vCPUs (AMD EPYC, Intel Xeon).", "r²SCAN+rVV10 relaxation in VASP, 6 runs (100 atoms): 187 to 398 s each on 16 vCPUs (AMD EPYC, Intel Xeon).", "r²SCAN response to a field in VASP, 4 runs (100 atoms): 569 to 1,020 s each on 16 vCPUs (AMD EPYC, Intel Xeon).", "r²SCAN+rVV10 force constants in VASP, 4 runs (100 atoms): 376 to 492 s each on 16 vCPUs (Intel Xeon).", "r²SCAN+rVV10 elastic constants in VASP, 6 runs (100 atoms): 799 to 1,158 s each on 16 vCPUs (AMD EPYC, Intel Xeon).", "HSE06 levels in VASP, 4 runs (100 atoms): 97 to 143 s each on 16 vCPUs (AMD EPYC).", "r²SCAN optical spectrum in VASP, 4 runs (100 atoms): 344 to 546 s each on 16 vCPUs (AMD EPYC)."]}